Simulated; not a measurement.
{"film": "amorphous In–Zn oxide (In:Zn = 1:1)", "defect": "an oxygen vacancy", "method": "Plane-wave PAW DFT in VASP 6.6.1, with the potentials In_d, Ga_d_GW, Zn, O and H, at 450 eV, in a periodic amorphous cell of about 72 metal atoms, made self-consistent at the one k-point (¼, ¼, ¼). Each run begins with a rough one in PBEsol, which in a charged cell gives a BRMIX warning, as it starts from neutral atoms. Every run is a single point at a structure that r²SCAN relaxed in our DFT code, in a cell that a learned potential had quenched. A defect's structure is a minimum from a search about one site. It needn't be the lowest there, nor its charge the stable one. The cell has one defect for about 100 O, and a uniform background cancels any charge. Its O are matched to the perfect film's by the least movement, which also names any vacant site, and a distance from the defect is from the nearest of that site and its H. The O K edge is the absorption of X-rays by one O's 1s electron, in the dipole approximation, as the mean of three polarisations. The cell is made self-consistent, without spin, with a whole 1s electron or half of one taken from that O and from the cell, in the meta-GGA r²SCAN or LAK. With that density held, the empty levels are found at four special k-points. A line's energy is its level, plus the cost in total energy of the whole hole in the same functional, plus one constant for each method, which puts crystalline ZnO's highest peak at 537.6 eV, the median of seven published spectra, which span 1.1 eV. Lines are Gaussians, 1 eV wide at half height, and there are no vibrations or excitations of a second electron. Everything is for 528 to 548 eV. The edge is where the cross-section first reaches 0.25 Mb, the mean energy is weighted by it, and a peak is a maximum that stands out by 3% of the highest. An initial-state shift is the depth of r²SCAN's 1s level with no hole, less the mean in the perfect cell. For that, the levels of the half of the atoms that lie furthest from the defect are aligned with the perfect cell's. The O is the hydroxyl's, or at a vacancy the one within 4 Å whose level the vacancy changes most, up or down. It's compared with the O at the same site of the perfect film. A film's spectrum would be the mean over all its O. In, Ga and Zn count as bonded to O within 2.65, 2.35 and 2.5 Å, and to H within 2.45, 2.2 and 2.25, and H to O within 1.3.", "film's_making": "The film is modelled by 7 cubic, periodic and stoichiometric cells of 162 atoms, with no surface and no hydrogen of their own. A learned potential cooled each from a melt, at 10 K/ps from 1,900 to 700 K, at no pressure. 5 more of this film's cells were dropped for beginning to crystallise. r²SCAN relaxed the cells to zero pressure, though a cube keeps a shear stress of about 1 GPa, and aged them: it put a vacancy (neutral, and +2) or a proton at each O, or a hydride beside each metal atom, relaxed, undid that and relaxed again, and kept any form that was over 0.04 eV lower with no O–O or metal–metal bond. A wider search can still find lower ones. A sputtered or ALD film isn't made so, and its structure may differ.", "known_errors": "At three sites in r²SCAN with a whole hole, a 3×3×3 mesh in place of the four k-points changed the cross-section by 1% on average, and moved the edge and peaks by at most 0.1 eV, though a faint peak can come or go. No larger cell was tried, and no second code has repeated a spectrum.", "lab_check": "Six measured peaks of crystalline β-Ga₂O₃, In₂O₃ and Mg(OH)₂ were compared with our nearest ones. On the scale that we had fixed beforehand, from the highest peaks of ZnO and MgO, r²SCAN's with a whole hole were 1.0 eV off on average, or 30% of the peaks' spacing, which misses our bar of 15%. That matched different peaks of MgO, so after seeing the spectra we set the scale here on ZnO alone. On it the miss is 0.5 eV (15%) with a whole hole in either functional, which is no fresh test. Half a hole does as well on the oxides, but gives no separate first peak in the hydroxide. The heights weren't checked, and we found no measured spectrum of a film like these or of a defect.", "series": "O K edges: oxygen vacancies in amorphous In–Zn oxide (In:Zn = 1:1)", "cell": {"name": "cell 2, site 93", "atoms_with_no_defect": "In36 Zn36 O90", "side_Å": 12.77, "film's_density_g/cm³": 6.32}, "charge": "0", "metals_about_the_vacant_site_in_the_perfect_film": "InZn3", "atoms_within_4_Å_of_the_defect_or_described_below,_by_their_numbers_in_this_cell,_xyz_in_Å": "the vacant site: 0.00 0.00 0.00; In 11: 1.06 -1.26 -0.27; Zn 52: -1.24 0.19 -1.13; Zn 37: 0.86 1.51 0.08; Zn 71: -1.44 -0.95 2.01; O 100: -1.88 -1.61 -1.03; O 88: 0.08 -2.22 1.73; O 148: -0.64 2.67 0.85; O 101: -2.75 0.34 1.03; O 138: 2.00 1.75 1.65; O 96: 2.75 -1.21 0.90; O 120: 2.27 1.71 -1.42; O 145: -0.63 0.54 -3.13; Zn 50: 1.29 0.80 -2.93; O 104: -2.50 1.64 -1.47; O 127: 1.94 -1.01 -2.56; Zn 39: -1.97 1.80 2.11; O 121: -0.86 0.62 3.27; O 151: 1.02 -3.42 -0.67; Zn 56: 3.03 0.12 2.21; Zn 58: -1.89 3.32 -0.59; In 15: -0.99 -3.40 -1.60", "about_this_form": ["In r²SCAN this form's highest filled level lies 0.3 to 0.7 eV under the conduction edge. "], "O": "atom 121", "is": "the most changed O within 4 Å", "neighbours_(and_how_many_O_each_metal_has)": "Zn at 2.00 Å (4 O), Zn at 2.02 Å (4 O), Zn at 2.09 Å (4 O), In at 2.20 Å (6 O)", "from_the_defect_Å": 3.44, "in_the_perfect_film": "Zn at 1.91 Å (4 O), Zn at 1.95 Å (4 O), In at 2.09 Å (6 O)", "moved_from_there_Å": 0.26, "initial-state_shift_in_r²SCAN_eV": 0.17, "of_which_the_change_from_the_perfect_film_eV": 0.69, "absorption_in_the_perfect_film": {"cross-section_in_Mb_at_every_0.5_eV_from_528_eV": {"r²SCAN, whole hole": "0.00 0.00 0.00 0.01 0.03 0.07 0.17 0.33 0.57 0.72 0.80 0.84 0.77 0.77 0.75 0.69 0.65 0.62 0.64 0.68 0.64 0.60 0.57 0.55 0.51 0.46 0.47 0.47 0.43 0.41 0.39 0.35 0.34 0.36 0.36 0.34 0.36 0.43 0.46 0.42 0.39", "r²SCAN, half a hole": "0.00 0.00 0.01 0.03 0.06 0.12 0.21 0.37 0.58 0.73 0.85 0.89 0.91 0.85 0.80 0.78 0.74 0.74 0.81 0.79 0.74 0.69 0.70 0.70 0.64 0.63 0.66 0.60 0.55 0.50 0.44 0.40 0.40 0.41 0.38 0.39 0.46 0.51 0.49 0.45 0.44", "LAK, whole hole": "0.00 0.00 0.00 0.01 0.03 0.09 0.20 0.39 0.63 0.74 0.81 0.83 0.77 0.75 0.72 0.67 0.62 0.57 0.58 0.62 0.60 0.57 0.55 0.53 0.50 0.45 0.45 0.46 0.42 0.40 0.38 0.35 0.34 0.36 0.35 0.34 0.37 0.43 0.45 0.41 0.39"}, "peaks_in_eV_(and_Mb)": {"r²SCAN, whole hole": "533.3 (0.84), 537.4 (0.68), 546.9 (0.46)", "r²SCAN, half a hole": "533.9 (0.91), 537.1 (0.81), 540.9 (0.66), 546.5 (0.51)", "LAK, whole hole": "533.3 (0.84), 537.5 (0.62), 546.8 (0.45)"}, "edge_eV": {"r²SCAN, whole hole": 531.27, "r²SCAN, half a hole": 531.15, "LAK, whole hole": 531.16}, "mean_energy_eV": {"r²SCAN, whole hole": 538.46, "r²SCAN, half a hole": 538.55, "LAK, whole hole": 538.4}}, "absorption_with_the_defect": {"cross-section_in_Mb_at_every_0.5_eV_from_528_eV": {"r²SCAN, whole hole": "0.00 0.00 0.00 0.00 0.00 0.03 0.09 0.22 0.44 0.79 0.99 0.94 0.76 0.70 0.79 0.79 0.74 0.76 0.72 0.70 0.75 0.72 0.63 0.58 0.56 0.52 0.47 0.47 0.45 0.41 0.38 0.34 0.30 0.28 0.29 0.30 0.31 0.32 0.35 0.37 0.38", "r²SCAN, half a hole": "0.00 0.00 0.00 0.01 0.03 0.07 0.14 0.27 0.50 0.81 0.97 0.93 0.83 0.84 0.84 0.82 0.89 0.91 0.86 0.88 0.88 0.84 0.78 0.76 0.76 0.69 0.67 0.65 0.57 0.51 0.45 0.39 0.35 0.33 0.34 0.34 0.35 0.39 0.41 0.41 0.43", "LAK, whole hole": "0.00 0.00 0.00 0.00 0.01 0.04 0.11 0.25 0.51 0.86 0.98 0.89 0.72 0.69 0.77 0.76 0.72 0.72 0.67 0.65 0.69 0.68 0.62 0.57 0.54 0.50 0.47 0.46 0.44 0.40 0.36 0.33 0.30 0.28 0.29 0.30 0.31 0.33 0.35 0.37 0.37"}, "peaks_in_eV_(and_Mb)": {"r²SCAN, whole hole": "533.1 (0.99), 535.2 (0.81), 538.1 (0.75)", "r²SCAN, half a hole": "533.1 (0.98), 534.7 (0.85), 536.3 (0.91), 537.8 (0.89)", "LAK, whole hole": "532.9 (0.98), 535.1 (0.78), 538.1 (0.70)"}, "edge_eV": {"r²SCAN, whole hole": 531.6, "r²SCAN, half a hole": 531.45, "LAK, whole hole": 531.49}, "mean_energy_eV": {"r²SCAN, whole hole": 538.25, "r²SCAN, half a hole": 538.4, "LAK, whole hole": 538.2}}, "change_from_the_perfect_film_eV": {"edge": {"r²SCAN, whole hole": 0.33, "r²SCAN, half a hole": 0.3, "LAK, whole hole": 0.33}, "mean energy": {"r²SCAN, whole hole": -0.21, "r²SCAN, half a hole": -0.14, "LAK, whole hole": -0.19}}, "run_times": ["r²SCAN ground state, with core levels and field gradients, in VASP, 2 runs (161 to 162 atoms): 866 to 1,083 s each on 16 vCPUs (AMD EPYC).", "r²SCAN single point with a core hole, and its absorption at that density, in VASP, 2 runs (161 to 162 atoms): 1,473 to 1,951 s each on 16 vCPUs (AMD EPYC, Intel Xeon).", "r²SCAN single point with half a core hole, and its absorption at that density, in VASP, 2 runs (161 to 162 atoms): 1,331 to 2,165 s each on 16 vCPUs (AMD EPYC, Intel Xeon).", "LAK single point with a core hole, and its absorption at that density, in VASP, 2 runs (161 to 162 atoms): 1,491 to 2,521 s each on 16 vCPUs (AMD EPYC).", "LAK ground state, with core levels and field gradients, in VASP, 2 runs (161 to 162 atoms): 742 to 891 s each on 16 vCPUs (AMD EPYC)."]}